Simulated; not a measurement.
{"formula": "KSrF4", "space_group": "I4_1/amd", "property": "Bader charges", "method": {"name": "r²SCAN, with Bader's analysis of the density", "program": "our DFT code", "known_error": "In our tests on over 100 crystals, our DFT code's and VASP's mean charges of an element differed by 0.01 e in the median, and by about 0.3 e at most, in perchlorates, where our DFT code's match a calculation with all the electrons."}, "notes": ["A Bader charge is not an oxidation state: in a salt it's usually smaller, and in an alloy it also counts how the atoms share the space.", "Our own script averages the atoms' charges, and gives any maximum of the density on a bond between two like atoms of a non-metal or metalloid to those atoms.", "Electrons between the atoms, as in an electride, count as an atom's unless the density has a maximum there.", "The remaining notes are on the crystal's structure and ground state.", "r²SCAN can give a metal moments that are too large, or that the real one lacks, and can choose the wrong order."], "caution": "The crystal's structure or ground state is in some doubt; see the notes after the results.", "structure": {"origin_choice": 2, "cell": {"a": 6.369, "c": 10.152}, "sites": [["K", "4a", 0, 0.75, 0.125], ["Sr", "4b", 0, 0.25, 0.375], ["F", "16f", 0.2732, 0, 0]], "relaxed_in": "r²SCAN", "starting_structure": "a calculated one from the Alexandria database"}, "values": {"mean_charges_e": {"K": 0.9, "Sr": 1.73, "F": -0.66}, "mean_basin_volumes_Å3": {"K": 18.5, "Sr": 16.6, "F": 16.2}}, "ground_state": {"method": "r²SCAN", "program": "our DFT code", "energy_above_hull_meV_per_atom": 96, "magnetic_order": "ferromagnetic", "kind_of_order_is_decided_in_this_method": false}, "notes_on_the_results": {"notes": ["The basins leave out 3% of the cell, where the density is under 0.001 electrons per bohr³.", "The remaining notes are on the crystal's structure and ground state.", "The magnetic order is undecided, since the lowest states are too close to rank with confidence.", "The crystal's carriers and moments are those of holes in its anions' p bands. A functional without exact exchange spreads such holes too far, and so can a hybrid on the same symmetric structure. A real crystal would probably trap them, on single anions or in bonds between two, and not be a magnetic metal."]}, "run_times": {"this_property": ["Our DFT code, r²SCAN single point with Bader charges (12 atoms, 432 k-points, spin-polarised): 13 s on 16 vCPUs (AMD EPYC)."]}}